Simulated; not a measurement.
{"formula": "CsAgCrCl6", "space_group": "C2", "property": "band gap", "method": {"name": "HSE06, without phonons or spin–orbit coupling", "program": "dft", "known_error": "In our tests on 44 magnetic insulators of 3d metals, HSE06 missed the measured gap, mostly an edge of absorption, by 0.7 eV on average, and was usually too wide."}, "notes": ["Whether the gap is direct is judged in the zone of the magnetic cell, which is twice as large as the crystal's primitive cell and folds its bands.", "The remaining notes are on the crystal's structure and ground state.", "r²SCAN+U+rVV10 can choose the wrong magnetic order, or give one to a crystal that really has none."], "values": {"band_gap_eV": 1.57, "gap_type": "indirect", "least_direct_gap_eV": 1.61, "sizes_of_the_largest_moments_within_atomic_spheres_μB": {"Cr": 2.73, "Ag": 0.42, "Cl": 0.12}}, "structure": {"cell": {"a": 6.648, "b": 10.768, "c": 7.695, "beta": 92.21}, "sites": [["Cs", "2a", 0, 0, 0], ["Ag", "2b", 0, 0.6877, 0.5], ["Cr", "2b", 0, 0.3504, 0.5], ["Cl", "4c", 0.1264, 0.5138, 0.6843], ["Cl", "4c", 0.1436, 0.2097, 0.6949], ["Cl", "4c", 0.2011, 0.8495, 0.6581]], "relaxed_in": "r²SCAN+U+rVV10 (U = 1 eV on Cr)", "starting_structure": "a calculated one from the Alexandria database"}, "ground_state": {"method": "r²SCAN+U+rVV10", "program": "dft", "energy_above_hull_meV_per_atom": 91, "band_gap_eV": 0.63, "magnetic_order": "antiferromagnetic"}, "run_times": {"this_property": ["HSE06 single point with band energies (18 atoms, 18 k-points, bands at 5 k-points, spin-polarised): 2.1 min on 16 vCPUs (Intel Xeon)."]}}